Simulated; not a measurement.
{"material": "amorphous Hf₃₆Ta₂₉Al₁₈Zr₁₇ oxide", "nominal_atomic_percent": {"Al": 5.89, "Hf": 11.78, "O": 67.27, "Ta": 9.49, "Zr": 5.56}, "how_its_cells_were_made": "The learned potential PET-MAD-S 1.6 cooled 6 melts of about 102 atoms (starting temperature 4200 to 4500 K) at 91 to 99 K/ps, with its pressure corrected to DFT's, to 45% of their starting temperature, and then to 300 K in a few ps. VASP, in r²SCAN+rVV10 without spin, then relaxed each glass's atoms and volume at 0 K. Springs kept the hot anions from pairing. So fast a quench leaves more disorder than a real glass has, and the composition may really crystallise or unmix.", "cell": "Number 2 of 6. One cell's values scatter about the glass's.", "atoms_in_the_cell": {"Al": 6, "Hf": 12, "O": 70, "Ta": 10, "Zr": 6}, "structure": {"method": "A learned potential's quench, last relaxed in r²SCAN+rVV10 by our DFT code.", "cubic_cell_side_angstrom": 10.866, "positions_angstrom": {"Al": [[2.38, 3.84, 5.86], [8.13, 9.24, 3.65], [3.82, 0.68, 2.04], [2.4, 1.39, 10.16], [10.24, 3.0, 5.99], [5.15, 2.82, 10.45]], "Hf": [[7.05, 0.33, 8.73], [6.84, 6.14, 2.47], [3.92, 6.31, 4.96], [0.57, 3.07, 2.94], [10.21, 5.78, 7.0], [4.06, 3.73, 2.51], [5.0, 8.24, 8.25], [9.8, 10.55, 6.54], [9.93, 6.5, 3.35], [6.81, 0.84, 1.39], [5.45, 5.69, 10.32], [7.22, 3.69, 7.59]], "O": [[2.78, 10.68, 3.41], [1.38, 7.76, 9.62], [6.53, 9.39, 4.67], [7.73, 2.65, 1.67], [7.06, 5.57, 6.98], [2.98, 8.39, 7.78], [5.13, 10.4, 1.64], [0.59, 9.81, 4.91], [7.84, 7.62, 1.19], [4.99, 0.74, 5.66], [4.98, 7.18, 6.49], [0.86, 5.43, 8.73], [8.05, 7.43, 3.81], [2.81, 7.93, 4.98], [8.93, 0.32, 0.64], [8.34, 3.16, 9.49], [7.46, 9.82, 2.08], [5.28, 10.34, 8.36], [7.73, 0.75, 6.74], [4.92, 2.03, 1.28], [8.73, 10.44, 4.79], [6.47, 1.45, 10.36], [5.95, 1.96, 7.9], [0.68, 4.19, 6.16], [4.49, 4.31, 0.54], [9.38, 6.33, 8.85], [0.41, 9.55, 7.47], [5.76, 6.52, 4.18], [9.19, 3.92, 7.09], [6.76, 8.67, 7.31], [8.8, 10.14, 8.33], [0.42, 0.87, 2.58], [0.98, 7.12, 6.77], [3.99, 6.41, 9.08], [9.76, 5.83, 5.1], [3.74, 2.28, 9.52], [1.61, 2.31, 4.57], [7.28, 9.69, 10.34], [0.7, 1.68, 10.15], [2.84, 10.62, 6.3], [10.52, 1.42, 6.58], [10.15, 2.76, 1.33], [9.74, 9.13, 2.76], [1.63, 5.89, 0.35], [5.38, 6.88, 1.24], [3.45, 4.3, 4.51], [0.81, 7.57, 3.44], [3.41, 5.91, 2.74], [4.28, 8.82, 10.29], [8.94, 7.63, 6.71], [3.01, 5.35, 6.73], [5.9, 4.08, 9.25], [4.15, 1.84, 3.5], [0.28, 9.88, 0.73], [6.99, 1.34, 3.56], [2.61, 0.39, 0.75], [6.1, 4.23, 3.03], [3.15, 2.38, 6.52], [2.63, 0.02, 9.05], [10.43, 7.25, 1.23], [7.12, 3.23, 5.44], [9.72, 8.37, 10.08], [2.26, 3.08, 1.95], [9.61, 2.97, 4.26], [10.05, 4.95, 0.1], [0.56, 5.12, 2.83], [6.44, 7.38, 9.54], [2.29, 8.44, 1.55], [8.54, 4.96, 2.81], [7.22, 5.09, 0.51]], "Ta": [[10.71, 0.97, 0.77], [1.83, 6.57, 2.03], [2.29, 6.48, 8.13], [3.06, 1.1, 4.87], [6.77, 0.32, 5.19], [1.72, 8.99, 6.25], [9.12, 9.06, 0.91], [7.71, 3.27, 3.69], [10.76, 6.57, 10.28], [8.61, 3.82, 0.3]], "Zr": [[5.94, 8.75, 0.68], [2.37, 9.35, 10.4], [8.3, 8.13, 8.59], [1.02, 9.6, 2.87], [6.97, 7.22, 5.82], [4.09, 1.06, 7.79]]}}, "density": {"method": "The volume that VASP's r²SCAN+rVV10 gave after the learned potential's quench.", "known_error": "It was 4% from the measured density (root mean square) in 45 oxide glasses and dense films.", "g_per_cm3": 7.48}, "thermal_conductivity": {"method": "Calculated by the harmonic theory of Allen and Feldman, in r²SCAN+rVV10 without spin, by our plane-wave PAW DFT code. That relaxed the cell's atoms again at its volume, to 0.003 eV/Å, and found its force constants by perturbation theory, at 500 eV and Γ. They were interpolated to 4×4×4 wavevectors, with the long-ranged forces of the Born charges. A mode's diffusivity sums its couplings to the others by the heat flux, and we gave that sum's delta function a Gaussian's standard deviation of 1.2 meV, which is four spacings of the lower half of the modes. The modes have Bose–Einstein statistics, and the structure is frozen at every temperature. Anharmonicity, the long free paths of sound waves, any electrons' heat and a film's interfaces are left out.", "known_error": "It usually reads low, and it failed its check on films. For about 55 bulk oxide glasses at room temperature, it gave a median 0.8 of the measured value, and 0.65 to 1.1 for eight in ten. About a quarter of those were measured as diffusivities, which we multiplied by our own heat capacities. For 19 oxide and nitride films the median was 0.8 too, but that range was 0.5 to 1.6, and it predicted the changes between one laboratory's films no better than assuming none. In–Zn and In–Ga–Zn oxides read 0.45 to 0.75, and no oxide of Hf or Zr could be checked. Other temperatures are nearly unchecked, and the cold values can be much lower still, as Si₃N₄'s was at 100 K.", "at_300_k_w_per_m_k": 0.808, "along_x_y_and_z_at_300_k_w_per_m_k": [0.8, 0.804, 0.82], "by_temperature_w_per_m_k": {"100 K": 0.378, "150 K": 0.532, "200 K": 0.652, "250 K": 0.741, "300 K": 0.808, "400 K": 0.893, "500 K": 0.942, "600 K": 0.972}}, "dielectric_response": {"method": "Perturbation theory in r²SCAN+rVV10 by our DFT code, on a shifted 2×2×2 mesh, with the ions' part from the harmonic modes at Γ. One soft mode can dominate that part in a cell.", "known_error": "These weren't themselves checked against measurements. In 356 oxide cells both constants were a median 2% above those of a method in VASP, whose static constant erred by about 25% against measured oxides. That one was 1.6 to 1.8 times too high for five of nine films with much La or Zr, and only 0.4 to 0.6 of the four highest measured constants, those of Nb₂O₅, SrTa₂O₆, LaLuO₃ and a bismuth borate.", "electronic_dielectric_constant": 4.22, "static_dielectric_constant": 18.0, "mean_born_charges_e": {"Al": 2.98, "Hf": 5.15, "O": -2.39, "Ta": 5.72, "Zr": 5.03}}, "run_times": ["r²SCAN+rVV10 relaxation, perturbation theory with a field and Allen–Feldman sums in our DFT code (104 atoms): 728 s on 16 vCPUs (AMD EPYC)."]}